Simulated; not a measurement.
{"formula": "Hf3V8Mo", "space_group": "P3m1", "property": "orbital make-up of the electronic states", "method": {"name": "r²SCAN, with Löwdin's projections of the states", "program": "our DFT code", "known_error": "In our tests on 61 crystals, our DFT code and VASP agreed within 0.05 eV on a centre and 1 point on a share nine times in ten, but another choice of orbitals often changes a share by 10 to 60% of itself, and typically moves a centre by 0.1 eV, or by 0.3 for an early metal's d and 0.7 for a metal's p."}, "notes": ["Our DFT code projects the states on free atoms' orbitals, made orthogonal by Löwdin's method, and our own script averages over energy, so counts and shares are approximate.", "A shell's centre is the mean energy of the middle 80% of its filled states, over all its element's atoms, and its marks are the means around their 10% and 90% points. Its count includes its share of the bonds, so a formally empty shell has one too.", "Energies are from the Fermi level, and states are counted down to −17 eV. A shell may have gaps between its marks, so its centre is a mean and needn't be a level. Weight in a distant band can pull a mark far out, and the centre too.", "Densities of states are of both spins, and are converged to about 5%, except beside narrow peaks and in dips. Those at the Fermi level are averaged over about 0.1 eV, so beside a steep edge they take in its tail.", "The rest of the states lies in shells that aren't named, such as most elements' outer s, or in no orbital, as between the atoms. Most metals' empty p shells aren't projected on, so their neighbours' counts and shares take in part of that weight.", "These states are calculated without spin–orbit coupling, which would split Hf 5d."], "values": {"filled_shells": {"Hf 5d": {"electrons_per_atom": 3.1, "centre_eV": -1.31, "lower_mark_eV": -3.1, "upper_mark_eV": -0.2}, "V 3d": {"electrons_per_atom": 4.0, "centre_eV": -1.12, "lower_mark_eV": -2.8, "upper_mark_eV": -0.2}, "Mo 4d": {"electrons_per_atom": 5.3, "centre_eV": -1.58, "lower_mark_eV": -3.1, "upper_mark_eV": -0.5}}, "states_at_the_fermi_level_per_eV_per_atom": 1.54, "mean_states_per_eV_per_atom_in_ranges_from_the_fermi_level": {"−1.5 to 0 eV": 1.9, "−0.3 to 0 eV": 1.83, "0 to 0.3 eV": 0.99, "0 to 1.5 eV": 0.77}, "shares_at_the_fermi_level_percent": {"V 3d": 59, "Hf 5d": 20, "Mo 4d": 4, "the rest": 17}, "states_at_the_fermi_level_per_eV_per_atom_of_its_element": {"Hf 5d": 1.24, "V 3d": 1.35, "Mo 4d": 0.77}}, "structure": {"cell": {"a": 5.132, "c": 8.187}, "sites": [["Hf", "1a", 0, 0, 0], ["Hf", "1a", 0, 0, 0.3783], ["Hf", "1b", "1/3", "2/3", 0.5099], ["V", "1c", "2/3", "1/3", 0.441], ["V", "1c", "2/3", "1/3", 0.9388], ["V", "3d", 0.4965, 0.5035, 0.1835], ["V", "3d", 0.8359, 0.1641, 0.6958], ["Mo", "1b", "1/3", "2/3", 0.8811]], "relaxed_in": "r²SCAN", "starting_structure": "a calculated one from the Alexandria database"}, "ground_state": {"method": "r²SCAN", "program": "our DFT code", "energy_above_hull_meV_per_atom": 52, "magnetic_order": "none"}, "notes_on_the_results": {"notes": ["Within 1.5 eV of the Fermi level the density of states, per eV and atom and averaged over about 0.1 eV, is highest (2.62) at −0.45 eV. It stays above half of that from −1.13 to +0.08 eV. Within 1.5 eV of the Fermi level it is lowest (0.47) at +0.55 eV."]}, "run_times": {"this_property": ["Our DFT code, r²SCAN single point with density of states (12 atoms, 320 k-points, 1,800-point k-mesh for the density of states): 64 s on 16 vCPUs (AMD EPYC)."]}}